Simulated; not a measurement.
{"formula": "C16H18O8Zn", "space_group": "C2", "property": "refractive index and optical absorption", "method": {"name": "r²SCAN+rVV10 by independent particles, moved to HSE06's gap, without excitons, local fields, phonons or spin–orbit coupling", "program": "dft", "known_error": "In our tests on three crystals of molecules or rare-gas atoms the refractive index was 6 to 9% too high, partly because their relaxed cells are denser than the measured ones."}, "notes": ["Local fields, which are strong in a molecule or a molecular ion, would lower the index most along its bonds, and can halve the birefringence, though they hardly changed a carbonate's.", "The onsets rest on HSE06's gap, which is too narrow in such crystals, and leave out excitons, which lower a real edge and so take back much of that error, or reverse it. In our two tests, that gap lay 0.3 and 0.4 eV above the measured edge of absorption.", "Coordinates of k are in the reciprocal axes of the conventional cell.", "The remaining notes are on the crystal's structure and ground state.", "In a crystal of molecules, the gap in r²SCAN+rVV10 was typically 35 to 45% narrower than by G₀W₀ in our tests."], "values": {"refractive_index_at_long_wavelengths": 1.72, "electronic_permittivity": 2.97, "refractive_index_at_589_nm": 1.76, "refractive_index_at_589_nm_by_polarisation": {"nearly perpendicular to the ab plane": 1.68, "along b": 1.74, "at 3° from a": 1.85}, "birefringence_at_long_wavelengths": 0.154, "birefringence_at_589_nm": 0.168, "abbe_number": 29, "onset_of_direct_absorption_at_1_per_μm_eV": 4.95, "onset_above_band_gap_eV": 0.08, "onset_of_direct_absorption_at_10_per_μm_eV": 4.97, "direct_absorption_at_589_nm_per_μm": 0, "efficiency_of_an_ideal_solar_cell_0.5_μm_thick_by_direct_absorption_percent": 0.0}, "structure": {"cell": {"a": 11.495, "b": 5.111, "c": 13.115, "beta": 100.44}, "sites": [["Zn", "2a", 0, 0.0279, 0], ["H", "4c", -0.0065, 0.4412, 0.6333], ["H", "4c", 0.0339, 0.4456, 0.8952], ["H", "4c", 0.0717, 0.0147, 0.3295], ["H", "4c", 0.0992, 0.7707, 0.7485], ["H", "4c", 0.1026, 0.1395, 0.5341], ["H", "4c", 0.1624, 0.3246, 0.9351], ["H", "4c", 0.1804, 0.6789, 0.4474], ["H", "4c", 0.2049, 0.1224, 0.7771], ["H", "4c", 0.2318, 0.911, 0.8857], ["C", "4c", 0.0887, 0.4567, 0.6396], ["C", "4c", 0.1464, 0.723, 0.1108], ["C", "4c", 0.1487, 0.6464, 0.7051], ["C", "4c", 0.1492, 0.2882, 0.5845], ["C", "4c", 0.1671, -0.0026, 0.3397], ["C", "4c", 0.2282, 0.8097, 0.4046], ["C", "4c", 0.2257, 0.5192, 0.1697], ["C", "4c", 0.2287, 0.1677, 0.2852], ["O", "4c", 0.0372, 0.7363, 0.114], ["O", "4c", 0.0767, 0.284, 0.9195], ["O", "4c", 0.1618, 0.3479, 0.2238], ["O", "4c", 0.1927, 0.8815, 0.0563]], "relaxed_in": "r²SCAN+rVV10", "starting_structure": "a measured one from the Crystallography Open Database"}, "ground_state": {"method": "r²SCAN+rVV10", "program": "dft", "energy_above_hull_meV_per_atom": 170, "magnetic_order": "none"}, "notes_on_the_results": {"notes": ["Every transition is moved up by 0.84 eV, which makes the least direct gap 4.95 eV, as in HSE06. The band gap in HSE06 is 4.87 eV, and without phonons nothing is absorbed between the two.", "The transition across r²SCAN+rVV10's least direct gap, at a point near k = (0, 0.59, 0), is weak: its Kane energy 2|p|²/m is 0.54 eV, as a mean over polarisations. The first transition at that point whose mean Kane energy is 1 eV or more lies 1.02 eV higher. But absorption is strong just above that gap, so the transition across the least direct gap doesn't describe the edge.", "Some polarisation reaches 1 per μm at 4.95 eV, and at 5.07 eV all of them do, a spread of 0.12 eV. The first polarisation lies at 16° from a and the last at 29° from c, 87° apart.", "Up to 12 eV, the mean ε₂, smoothed by 0.1 eV, has peaks of 2.0 at 5.2 eV, 4.1 at 6.0 eV, 3.3 at 6.7 eV and 2.1 at 7.7 eV.", "The remaining notes are on the crystal's structure and ground state.", "Its volume ends 7% smaller than in the measured structure from which it began. The calculation leaves out thermal and zero-point expansion."]}, "run_times": {"this_property": ["HSE06 single point with band energies (43 atoms, 15 k-points, bands at 7 k-points): 21 s on 16 vCPUs (AMD EPYC).", "r²SCAN+rVV10 single point with independent-particle optics (43 atoms, 48 k-points, 24-point k-mesh for the optics, 168 bands, k·p interpolation between the k-points): 27 s on 16 vCPUs (AMD EPYC).", "r²SCAN+rVV10 single point with independent-particle optics (43 atoms, 48 k-points, 1 k-point for the optics, 63 empty bands): 27 s on 16 vCPUs (AMD EPYC).", "Together these used 20 vCPU-minutes."]}}